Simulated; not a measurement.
{"formula": "Zr3Ni2RhAl3", "space_group": "P-62m", "property": "electric field gradients and quadrupole couplings", "method": {"name": "r²SCAN", "program": "our DFT code", "known_error": "In our tests on 74 crystals, 83 quadrupole couplings of various elements lay typically 10% from the measured ones, and within 25% four times in five, though small ones can be far off."}, "notes": ["The gradients are for atoms at rest. Vzz is the tensor's principal value of largest size. A coupling is the size of eQVzz/h, for the isotope's tabulated quadrupole moment Q (Stone, IAEA, INDC(NDS)-0833, 2021).", "The gradient at Ni is less sure than the known error says. In our repeats of gradients over 0.3 × 10²¹ V/m² that passed our other checks, our DFT code's and VASP's sizes differed by over a quarter at 17 of 48 sites of Ni and 12 of 44 of Ir, against 4% of all others."], "caution": "Some of these results are doubtful; see the notes after them.", "values": {"sites": {"Zr": {"Vzz_1e21_V_per_m2": 2.27, "asymmetry": 0.48, "isotope": "91Zr", "quadrupole_coupling_size_MHz": 9.68, "highest_NQR_line_MHz": 2.79}, "Ni": {"Vzz_1e21_V_per_m2": 5.91, "asymmetry": 0.0, "isotope": "61Ni", "quadrupole_coupling_size_MHz": 23.1, "highest_NQR_line_MHz": 11.6}, "Rh": {"Vzz_1e21_V_per_m2": 6.08, "asymmetry": 0.0}, "Al": {"Vzz_1e21_V_per_m2": -0.18, "asymmetry": 0.97, "Vzz_axis": "at right angles to c", "isotope": "27Al", "quadrupole_coupling_size_MHz": 0.621, "highest_NQR_line_MHz": 0.165}}}, "structure": {"cell": {"a": 6.872, "c": 3.602}, "sites": [["Zr", "3f", 0.4144, 0, 0], ["Ni", "2d", "1/3", "2/3", 0.5], ["Rh", "1a", 0, 0, 0], ["Al", "3g", 0.7445, 0, 0.5]], "relaxed_in": "r²SCAN", "starting_structure": "a calculated one from the Open Quantum Materials Database"}, "ground_state": {"method": "r²SCAN", "program": "our DFT code", "energy_above_hull_meV_per_atom": 24, "magnetic_order": "none"}, "notes_on_the_results": {"notes": ["By Löwdin's projections, Al's p orbital along the axis of Vzz holds 0.80 electrons, and the two across it 0.86 each on average. These counts move charge from anions to cations, so they compare only between sites with like neighbours, and to about 0.03 electron. In our tests an imbalance of under 0.2 electron followed the gradient poorly.", "At Zr, Ni and Rh, a coarser mesh of k-points may change the gradient by up to a quarter, or by 0.04 × 10²¹ V/m² where it is small.", "Where the asymmetry is near 1, Vzz's sign and axis say little."]}, "run_times": {"this_property": ["Our DFT code, r²SCAN single point with electric field gradients (9 atoms, 3,312 k-points): 21 s on 16 vCPUs (AMD EPYC).", "Our DFT code, r²SCAN single point with electric field gradients (9 atoms, 1,800 k-points): 42 s on 4 vCPUs (AMD EPYC).", "Our DFT code, r²SCAN single point (9 atoms, 686 k-points): 29 s on 4 vCPUs (AMD EPYC).", "Together these used 10 vCPU-minutes."]}}